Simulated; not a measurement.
{"formula": "ZnCr2Se4", "space_group": "Fd-3m", "property": "relaxed structure and ground state", "method": {"name": "BEEF-vdW", "program": "VASP 6.6.1", "in_general": "The crystal is relaxed with density functional theory in VASP, a plane-wave PAW code, using BEEF-vdW, a nonlocal van der Waals functional that was trained on molecules, solids and surfaces, with spin. DFT starts from a learned potential's guess (PET-MAD or PET-OMat) where that lies near the starting structure, and from the starting structure too where the guess goes far. A few collinear magnetic orders are tried wherever a moment survives, and the relaxation keeps the starting symmetry unless such an order lowers it. All this is at 0 K, for perfectly ordered crystals, without zero-point energy, spin–orbit coupling or a Hubbard U. VASP gives the energies, forces and stresses, and our own optimiser moves the atoms and the cell, with the stress corrected for the finite cutoff."}, "values": {"volume_Å3_per_atom": 21.78, "density_g_per_cm3": 5.29, "formation_energy_eV_per_atom": -0.623, "band_gap_eV": 0.36, "least_direct_gap_eV": 0.47, "magnetic_order": "ferromagnetic", "net_spin_moment_μB_per_formula_unit": 6.0, "largest_atomic_spin_moment_μB": 2.93}, "structure": {"origin_choice": 2, "cell": {"a": 10.684}, "sites": [["Zn", "8a", 0.125, 0.125, 0.125], ["Cr", "16d", 0.5, 0.5, 0.5], ["Se", "32e", 0.2603, 0.2603, 0.2603]], "relaxed_in": "BEEF-vdW", "starting_structure": "a calculated one from the Materials Project", "before_relaxation": {"space_group": "Fd-3m", "origin_choice": 2, "cell": {"a": 10.542}, "sites": [["Zn", "8a", 0.125, 0.125, 0.125], ["Cr", "16d", 0.5, 0.5, 0.5], ["Se", "32e", 0.2596, 0.2596, 0.2596]]}}, "notes_on_the_results": {"notes": ["Relaxed ZnCr₂Se₄: space group Fd-3m, 14 atoms in the primitive cell, 21.78 Å³ per atom, 5.29 g/cm³", "Neighbours: Zn has 4 Se at 2.50 Å [ZnSe₄ tetrahedron]. Cr has 6 Se at 2.57 Å [CrSe₆ octahedron, angles 85 to 95°]. Se has 1 Zn at 2.50 Å and 3 Cr at 2.57 Å. The shortest Cr–Cr distance is 3.78 Å.", "Formation energy: −0.623 eV per atom, from hcp Zn (space group P6_3/mmc), antiferromagnetic bcc Cr (space group Im-3m) and trigonal Se (space group P3_121).", "Magnetism: ferromagnetic, with a net moment of 6.00 μB per formula unit (μ₀M = 0.459 T). The moments within atomic spheres, whose radii are about 0.4 of each atom's shortest bond and so grow with it, are Cr 2.93, Se −0.10 μB.", "This is the lowest state found from six collinear starts. On the structure relaxed from parallel spins, rougher runs with fewer k-points give the states these energies in meV per Cr, by the share of Cr–Cr pairs that are opposed: parallel, 0; 1/4 at 3.78 Å and half at 6.54 Å, +9.9; 1/3 at 3.78 Å and 2/3 at 6.54 Å, +11.7; 2/3 at 3.78 Å and 1/3 at 6.54 Å, +33. With each relaxed and with the full k-points, the best other state lies 9.0 meV per Cr higher. The gap depends on that small lead: on the k-points of the final runs in BEEF-vdW, the opposed order at +9.0 meV per Cr has a gap about 0.4 eV wider than this one's. The list leaves out further states, from +44 up.", "Band gap (BEEF-vdW): 0.36 eV, from the top of the valence bands at Γ in the majority spin to the bottom of the conduction bands at Γ in the other. The least direct gap within one spin is 0.47 eV, at Γ."]}, "run_times": {"this_calculation": ["VASP, BEEF-vdW single point, 6 runs (14 atoms): from 50 s (3×3×3 k-mesh, light settings) to 3.8 min (4×4×4 k-mesh, spin-polarised) on 16 vCPUs, summing to 9.8 min.", "VASP, BEEF-vdW single point, 4 runs (28 atoms, 32 k-points, spin-polarised): from 4.3 min (light settings) to 7.0 min on 32 vCPUs, summing to 21 min.", "The learned potential PET-OMat, finite-difference Hessian to precondition DFT's relaxation, 2 runs: 7 s (14 atoms) and 11 s (28 atoms) on 4 vCPUs.", "VASP, BEEF-vdW relaxation (14 atoms, 3×3×3 k-mesh, spin-polarised, 3 steps): 3.9 min on 16 vCPUs (AMD EPYC).", "VASP, BEEF-vdW relaxation (28 atoms, 25 k-points, spin-polarised, 4 steps): 13 min on 32 vCPUs (AMD EPYC).", "VASP, BEEF-vdW single point with band energies (14 atoms, 4×4×4 k-mesh, bands at 34 k-points, spin-polarised): 7.2 min on 16 vCPUs (AMD EPYC).", "Together these used 24 vCPU-hours."]}}